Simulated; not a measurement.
{"formula": "Ac2GaAlO6", "space_group": "Fm-3m", "property": "effective masses", "method": {"name": "r²SCAN without spin–orbit coupling or phonons, as the bare bands' conductivity masses, averaged over each edge's carriers at 300 K", "program": "The DFT code and BoltzTraP2 26.3.1", "known_error": "In our tests against HSE06 with spin–orbit coupling, r²SCAN's mean masses were 8% off for the electrons of 12 semiconductors and 13% off for the holes of nine, which were mostly too light."}, "notes": ["The distance to the next band is the least at one k-point, among the states within 0.1 eV of the edge.", "Spin–orbit coupling on its heavy atoms can change the masses markedly.", "Coordinates of k are in the reciprocal axes of the conventional cell.", "The remaining notes are on the crystal's structure and ground state.", "The gap in r²SCAN is typically 20 to 30% too narrow, by our tests."], "caution": "Some of these results are doubtful; see the notes after them.", "values": {"electron_mass_mₑ": 0.46, "electron_density_of_states_mass_mₑ": 0.73, "effective_density_of_conduction_states_at_300_K_per_cm3": 1.6e+19, "conduction_bottom_at": "Γ", "distance_to_the_next_conduction_band_eV": 0.0, "hole_mass_mₑ": 1.4, "hole_density_of_states_mass_mₑ": 13, "effective_density_of_valence_states_at_300_K_per_cm3": 1.1e+21, "valence_top_at": "near k = (0.33, 0.33, 0)", "distance_to_the_next_valence_band_eV": 0.0}, "structure": {"cell": {"a": 7.803}, "sites": [["Ga", "4a", 0, 0, 0], ["Al", "4b", 0.5, 0.5, 0.5], ["Ac", "8c", 0.25, 0.25, 0.25], ["O", "24e", 0.2544, 0, 0]], "relaxed_in": "r²SCAN", "starting_structure": "a calculated one from the Alexandria database"}, "ground_state": {"method": "r²SCAN", "program": "dft", "energy_above_hull_meV_per_atom": 0, "magnetic_order": "none"}, "notes_on_the_results": {"notes": ["Two bands meet at the conduction bottom, to within 5 meV.", "With spin–orbit coupling the valence top is at Γ, so the holes' masses may differ from these."]}, "run_times": {"this_property": ["r²SCAN single point with band energies, 3 runs (10 atoms, 4×4×4 k-mesh): from 4 s (bands at 1 k-point) to 22 s (bands at 129 k-points) on 4 vCPUs (Intel Xeon), summing to 37 s.", "r²SCAN single point with band energies, 4 runs (10 atoms, 4×4×4 k-mesh): from 5 s (bands at 260 k-points) to 12 s (bands at 320 k-points) on 16 vCPUs, summing to 29 s.", "BoltzTraP2, band interpolation and Boltzmann transport (10 atoms, 8 bands, 630 irreducible k-points): 24 s on 4 vCPUs (AMD EPYC).", "Together these used 12 vCPU-minutes."]}}